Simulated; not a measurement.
{"series": "Core levels after adsorption of aromatic rings on bare NiAl(110)", "what_changes": "the ring", "about": "These values are gathered from the members' own records, and the series may have further members that aren't given here. A pair of members is compared in the methods that have both. The methods disagree on it if two put it in opposite orders, each by more than any stated margin, and it's otherwise too close to tell if one is within that margin. Signs are counted likewise. A percentage is null where the mean size is within the margin. Agreement between methods doesn't show that they're right.", "quantities": [{"quantity": "N 1s binding energy from the Fermi level, in eV", "methods_and_checks": ["Plane-wave PAW DFT in VASP 6.6.1, as the difference of total energies with and without a core hole, corrected on a surface for the hole's periodic images. Each functional takes the same structure, which r²SCAN+rVV10 in our DFT code relaxed, mostly from a learned potential's proposal. Each element's binding energies are tied to one measured line, so the functionals' agreement on their size shows little, and it's their changes between members that test them. The runs have a frozen core, and on our test molecules r²SCAN's 2p shifts of Al, Si, P and S were on average 6 to 7% larger than all-electron PySCF's, by up to 0.6 eV, and some metals' were off by as large a share or more. A small shift whose initial- and final-state parts nearly cancel can be off by a larger one. A member with unlike atoms of an element gives the sort that its note names. Unless the quantity names an element, that atom can be of another element from one member to the next, as the one that binds comes first. Outside metals each face has its own zero, its vacuum level, so a change of binding energy between faces includes that of their potentials, and spectra wouldn't show it as it stands. Members can differ in their site and coverage, and their own records have the known errors."], "members": [{"member": "pyridine", "note": "1s of N in pyridine, bonded to 2 C, and to Al of the surface; its sort is unchecked against measurements", "r²SCAN": 399.37, "RPBE": 399.25, "PBEsol": 399.41}, {"member": "benzotriazole", "note": "1s of N in benzotriazole, bonded to 2 N, and to Ni of the surface; its sort is unchecked against measurements", "r²SCAN": 400.23, "RPBE": 400.19, "PBEsol": 400.41}], "agreement": {"margin": 0.1, "all methods": {"on_each_member's_sign": {"agree": 2, "disagree": 0}, "on_each_pair's_order": {"agree": 1, "disagree": 0}}, "RPBE against r²SCAN": {"on_each_member's_sign": {"agree": 2, "disagree": 0}, "on_each_pair's_order": {"agree": 1, "disagree": 0}, "mean_difference": -0.08, "mean_absolute_difference_as_percent_of_the_mean_size": 0.0, "mean_absolute_difference_in_changes_between_members_as_percent_of_their_mean_size": 9.3}, "PBEsol against r²SCAN": {"on_each_member's_sign": {"agree": 2, "disagree": 0}, "on_each_pair's_order": {"agree": 1, "disagree": 0}, "mean_difference": 0.11, "mean_absolute_difference_as_percent_of_the_mean_size": 0.0, "mean_absolute_difference_in_changes_between_members_as_percent_of_their_mean_size": 16.3}}}, {"quantity": "shift of the named atom's line from the free molecule's, in eV", "methods_and_checks": ["Plane-wave PAW DFT in VASP 6.6.1, as the difference of total energies with and without a core hole, corrected on a surface for the hole's periodic images. Each functional takes the same structure, which r²SCAN+rVV10 in our DFT code relaxed, mostly from a learned potential's proposal. Each element's binding energies are tied to one measured line, so the functionals' agreement on their size shows little, and it's their changes between members that test them. The runs have a frozen core, and on our test molecules r²SCAN's 2p shifts of Al, Si, P and S were on average 6 to 7% larger than all-electron PySCF's, by up to 0.6 eV, and some metals' were off by as large a share or more. A small shift whose initial- and final-state parts nearly cancel can be off by a larger one. A member with unlike atoms of an element gives the sort that its note names. Unless the quantity names an element, that atom can be of another element from one member to the next, as the one that binds comes first. Outside metals each face has its own zero, its vacuum level, so a change of binding energy between faces includes that of their potentials, and spectra wouldn't show it as it stands. Members can differ in their site and coverage, and their own records have the known errors."], "members": [{"member": "pyridine", "note": "1s of N in pyridine, bonded to 2 C, and to Al of the surface; counted from free pyridine's N bonded to 2 C; its sort is unchecked against measurements", "r²SCAN": -0.39, "RPBE": -0.62, "PBEsol": -0.46}, {"member": "thiophene", "note": "2p3/2 of S in thiophene, bonded to 2 C, and to Ni of the surface; counted from free thiophene's S bonded to 2 C; its sort is unchecked against measurements", "r²SCAN": -1.9, "RPBE": -1.98, "PBEsol": -1.85}, {"member": "benzotriazole", "note": "1s of N in benzotriazole, bonded to 2 N, and to Ni of the surface; counted from free benzotriazole's N bonded to 2 N; its sort is unchecked against measurements", "r²SCAN": -1.1, "RPBE": -1.19, "PBEsol": -1.0}], "agreement": {"margin": 0.1, "all methods": {"on_each_member's_sign": {"agree": 3, "disagree": 0}, "on_each_pair's_order": {"agree": 3, "disagree": 0}}, "RPBE against r²SCAN": {"on_each_member's_sign": {"agree": 3, "disagree": 0}, "on_each_pair's_order": {"agree": 3, "disagree": 0}, "mean_difference": -0.133, "mean_absolute_difference_as_percent_of_the_mean_size": 11.8, "mean_absolute_difference_in_changes_between_members_as_percent_of_their_mean_size": 9.9}, "PBEsol against r²SCAN": {"on_each_member's_sign": {"agree": 3, "disagree": 0}, "on_each_pair's_order": {"agree": 3, "disagree": 0}, "mean_difference": 0.0267, "mean_absolute_difference_as_percent_of_the_mean_size": 6.5, "mean_absolute_difference_in_changes_between_members_as_percent_of_their_mean_size": 11.3}}}, {"quantity": "C 1s binding energy from the Fermi level, in eV", "methods_and_checks": ["Plane-wave PAW DFT in VASP 6.6.1, as the difference of total energies with and without a core hole, corrected on a surface for the hole's periodic images. Each functional takes the same structure, which r²SCAN+rVV10 in our DFT code relaxed, mostly from a learned potential's proposal. Each element's binding energies are tied to one measured line, so the functionals' agreement on their size shows little, and it's their changes between members that test them. The runs have a frozen core, and on our test molecules r²SCAN's 2p shifts of Al, Si, P and S were on average 6 to 7% larger than all-electron PySCF's, by up to 0.6 eV, and some metals' were off by as large a share or more. A small shift whose initial- and final-state parts nearly cancel can be off by a larger one. A member with unlike atoms of an element gives the sort that its note names. Unless the quantity names an element, that atom can be of another element from one member to the next, as the one that binds comes first. Outside metals each face has its own zero, its vacuum level, so a change of binding energy between faces includes that of their potentials, and spectra wouldn't show it as it stands. Members can differ in their site and coverage, and their own records have the known errors."], "members": [{"member": "pyridine", "note": "1s of C in pyridine, bonded to H, N and C; its sort is unchecked against measurements", "r²SCAN": 285.33, "RPBE": 285.19, "PBEsol": 285.3}, {"member": "thiophene", "note": "1s of C in thiophene, bonded to H and 2 C, and to Ni of the surface; its sort is unchecked against measurements", "r²SCAN": 284.39, "RPBE": 284.41, "PBEsol": 284.53}, {"member": "benzotriazole", "note": "1s of C in benzotriazole, bonded to N and 2 C; the mean of 1 at 285.99 and 1 at 286.38 in r²SCAN; its sort is unchecked against measurements", "r²SCAN": 286.18, "RPBE": 286.08, "PBEsol": 286.22}], "agreement": {"margin": 0.1, "all methods": {"on_each_member's_sign": {"agree": 3, "disagree": 0}, "on_each_pair's_order": {"agree": 3, "disagree": 0}}, "RPBE against r²SCAN": {"on_each_member's_sign": {"agree": 3, "disagree": 0}, "on_each_pair's_order": {"agree": 3, "disagree": 0}, "mean_difference": -0.0733, "mean_absolute_difference_as_percent_of_the_mean_size": 0.0, "mean_absolute_difference_in_changes_between_members_as_percent_of_their_mean_size": 8.9}, "PBEsol against r²SCAN": {"on_each_member's_sign": {"agree": 3, "disagree": 0}, "on_each_pair's_order": {"agree": 3, "disagree": 0}, "mean_difference": 0.05, "mean_absolute_difference_as_percent_of_the_mean_size": 0.0, "mean_absolute_difference_in_changes_between_members_as_percent_of_their_mean_size": 9.5}}}, {"quantity": "shift from the substrate's own line, of a surface atom that the species has changed, in eV", "methods_and_checks": ["Plane-wave PAW DFT in VASP 6.6.1, as the difference of total energies with and without a core hole, corrected on a surface for the hole's periodic images. Each functional takes the same structure, which r²SCAN+rVV10 in our DFT code relaxed, mostly from a learned potential's proposal. Each element's binding energies are tied to one measured line, so the functionals' agreement on their size shows little, and it's their changes between members that test them. The runs have a frozen core, and on our test molecules r²SCAN's 2p shifts of Al, Si, P and S were on average 6 to 7% larger than all-electron PySCF's, by up to 0.6 eV, and some metals' were off by as large a share or more. A small shift whose initial- and final-state parts nearly cancel can be off by a larger one. A member with unlike atoms of an element gives the sort that its note names. Unless the quantity names an element, that atom can be of another element from one member to the next, as the one that binds comes first. Outside metals each face has its own zero, its vacuum level, so a change of binding energy between faces includes that of their potentials, and spectra wouldn't show it as it stands. Members can differ in their site and coverage, and their own records have the known errors."], "members": [{"member": "pyridine", "note": "2p3/2 of surface Al bonded to 6 Ni and 2 Al, and to N of the species; its sort is unchecked against measurements", "r²SCAN": 0.31, "RPBE": 0.31, "PBEsol": 0.31}, {"member": "thiophene", "note": "2p3/2 of surface Ni bonded to 6 Al and 3 Ni, and to 2 C of the species; its sort is unchecked against measurements", "r²SCAN": 0.18, "RPBE": 0.15, "PBEsol": 0.14}, {"member": "benzotriazole", "note": "2p3/2 of surface Ni bonded to 6 Al and 3 Ni, and to N of the species; its sort is unchecked against measurements", "r²SCAN": -0.02, "RPBE": -0.04, "PBEsol": -0.03}], "agreement": {"margin": 0.1, "all methods": {"on_each_member's_sign": {"agree": 2, "disagree": 0, "too_close_to_tell": 1}, "on_each_pair's_order": {"agree": 3, "disagree": 0}}, "RPBE against r²SCAN": {"on_each_member's_sign": {"agree": 2, "disagree": 0, "too_close_to_tell": 1}, "on_each_pair's_order": {"agree": 3, "disagree": 0}, "mean_difference": -0.0167, "mean_absolute_difference_as_percent_of_the_mean_size": 9.8, "mean_absolute_difference_in_changes_between_members_as_percent_of_their_mean_size": 9.1}, "PBEsol against r²SCAN": {"on_each_member's_sign": {"agree": 2, "disagree": 0, "too_close_to_tell": 1}, "on_each_pair's_order": {"agree": 3, "disagree": 0}, "mean_difference": -0.0167, "mean_absolute_difference_as_percent_of_the_mean_size": 9.8, "mean_absolute_difference_in_changes_between_members_as_percent_of_their_mean_size": 12.1}}}]}